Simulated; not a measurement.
{"formula": "TiV2O6", "space_group": "Cm", "property": "Bader charges", "method": {"name": "r²SCAN+U (U = 1.4 eV on Ti and 1 eV on V), with Bader's analysis of the density", "program": "our DFT code", "known_error": "In our tests on over 100 crystals, our DFT code's and VASP's mean charges of an element differed by 0.01 e in the median, and by about 0.3 e at most, in perchlorates, where our DFT code's match a calculation with all the electrons."}, "notes": ["Sites are numbered by element in the order of the structure's list, and are given only where an element's atoms differ by 0.05 e or more.", "A Bader charge is not an oxidation state: in a salt it's usually smaller, and in an alloy it also counts how the atoms share the space.", "Our own script averages the atoms' charges, and gives any maximum of the density on a bond between two like atoms of a non-metal or metalloid to those atoms.", "The remaining notes are on the crystal's structure and ground state.", "r²SCAN+U can choose the wrong magnetic order, or give one to a crystal that really has none.", "A U can give moments to a compound with one d electron that really has none, as it does the metal SrVO₃, and VO₂, whose ions really pair."], "values": {"mean_charges_e": {"Ti": 2.38, "V": 2.2, "O": -1.13}, "charges_of_unlike_sites_e": {"V1": 2.17, "V2": 2.22, "O1": -0.97, "O2": -1.22, "O3": -1.16, "O4": -1.14, "O5": -1.14, "O6": -1.14}, "mean_basin_volumes_Å3": {"Ti": 7.3, "V": 7.0, "O": 12.8}}, "structure": {"cell": {"a": 9.202, "b": 3.829, "c": 5.902, "beta": 108.9}, "sites": [["Ti", "2a", 0, 0, 0], ["V", "2a", 0.077, 0, 0.5767], ["V", "2a", 0.726, 0, 0.3418], ["O", "2a", 0.176, 0, 0.8713], ["O", "2a", 0.1883, 0, 0.3442], ["O", "2a", 0.5487, 0, 0.0601], ["O", "2a", 0.59, 0, 0.5251], ["O", "2a", 0.8877, 0, 0.2372], ["O", "2a", 0.8936, 0, 0.6829]], "relaxed_in": "r²SCAN+U (U = 1.4 eV on Ti and 1 eV on V)", "starting_structure": "a calculated one from the Alexandria database"}, "ground_state": {"method": "r²SCAN+U", "program": "our DFT code", "energy_above_hull_meV_per_atom": 87, "magnetic_order": "antiferromagnetic", "kind_of_order_is_decided_in_this_method": false}, "run_times": {"this_property": ["Our DFT code, r²SCAN+U single point with Bader charges (18 atoms, 200 k-points, spin-polarised): 32 s on 16 vCPUs (AMD EPYC)."]}}